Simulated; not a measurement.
{"formula": "MgAlNpO6", "space_group": "P-31c", "property": "effective masses", "method": {"name": "r²SCAN without spin–orbit coupling or phonons, as the bare bands' conductivity masses, averaged over each edge's carriers at 300 K", "program": "The DFT code and BoltzTraP2 26.3.1"}, "notes": ["A carrier's mass is the harmonic mean over directions.", "The distance to the next band is the least at one k-point, among the states within 0.1 eV of the edge.", "A density-of-states mass gives the effective density of states at 300 K, and can lie under the conductivity mass where a band isn't parabolic.", "In reality an actinide's 5f bands are much changed by spin–orbit coupling and by correlation, which are left out, so the figures for any edge that is made of them are only a rough guide.", "The remaining notes are on the crystal's structure and ground state.", "Where empty 5f levels set the gap, that in r²SCAN can be far narrower than a hybrid functional's, and we haven't tested it against measurement.", "With spin–orbit coupling a gap in r²SCAN is usually too narrow, so it needn't be nearer the real one than the gap without."], "caution": "Some of these results are doubtful; see the notes after them.", "values": {"electron_mass_mₑ": 26, "electron_masses_by_direction_mₑ": {"in the ab plane": 23, "along c": 36}, "electron_density_of_states_mass_mₑ": 17, "effective_density_of_conduction_states_at_300_K_per_cm3": 1.8e+21, "conduction_bottom_at": "Γ", "distance_to_the_next_conduction_band_eV": 0.0, "hole_mass_mₑ": 2.7, "hole_masses_by_direction_mₑ": {"in the ab plane": 3.8, "along c": 1.6}, "hole_density_of_states_mass_mₑ": 2.8, "effective_density_of_valence_states_at_300_K_per_cm3": 1.2e+20, "valence_top_at": "Γ", "distance_to_the_next_valence_band_eV": 0.36}, "structure": {"cell": {"a": 5.121, "c": 8.918}, "sites": [["Mg", "2b", 0, 0, 0], ["Al", "2c", "1/3", "2/3", 0.25], ["Np", "2d", "2/3", "1/3", 0.25], ["O", "12i", 0.0159, 0.3557, 0.1352]], "relaxed_in": "r²SCAN", "starting_structure": "a calculated one from the Alexandria database"}, "ground_state": {"method": "r²SCAN", "program": "dft", "energy_above_hull_meV_per_atom": 140, "magnetic_order": "none"}, "notes_on_the_results": {"notes": ["The gap of these bands, 1.02 eV, is well under HSE06's with spin–orbit coupling, 2.39, so their edges may be other states than the real ones, or have other shapes."], "on_the_method": {"known_error": "We have no test on bands as narrow as its electrons', whose masses depend strongly on the functional, and whose real carriers often hop as small polarons."}}, "run_times": {"this_property": ["r²SCAN single point with band energies, 2 runs (18 atoms, 48 k-points): 15 s (bands at 40 k-points) and 26 s (bands at 46 k-points) on 4 vCPUs (Intel Xeon).", "r²SCAN single point with band energies, 3 runs (18 atoms, 48 k-points): from 14 s (bands at 166 k-points) to 37 s (bands at 320 k-points) on 16 vCPUs (Intel Xeon), summing to 70 s.", "BoltzTraP2, band interpolation and Boltzmann transport (18 atoms, 6 bands, 228 irreducible k-points): 7 s on 4 vCPUs (AMD EPYC).", "Together these used 22 vCPU-minutes."]}}